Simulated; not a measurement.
{"material": "In(101) on MoB₂(10−14) (rhombohedral MoB₂ structure)", "family": "metal films on borides", "design": {"metal": "In(101)", "substrate": "MoB2(10-14)"}, "interface": "In(101) on MoB₂(10−14) (rhombohedral MoB₂ structure)", "metal_structure": "body-centred tetragonal", "model": "A clean film on a clean face, at 0 K. It is strained to a common cell with at least six of its atoms to a layer, and never to a smaller one or a multiple of that, even where the two lattices match, so it usually meets the face at many different sites. The work of adhesion is the work to part them, or twice the metal's surface energy if that is less. The contact angle follows from it by the Young–Dupré equation.", "method": "r²SCAN+rVV10 with PAW at 450 eV, in the DFT code. The learned potential PET-MAD searched for the face's reconstruction and the film's placing, and DFT relaxed the lowest that it found, with the ceramic's lower half held and the film's outer layers rigid. There is no dipole correction. Each material's crystal and surface energy, and an insulator's band edges, were calculated once beforehand, and aren't among this design's timed runs.", "check_against_measurements": {"summary": "The work of adhesion was compared with published wetting, mostly read at second hand (Samsonov 1973, Passerone 2006 and 2007, and others). Nearly all is of liquid drops, whose works were divided by 0.78, the median ratio of the liquids' measured tensions to the calculated surface energies. On 18 pairs, changes were 1.21 J/m² off, against 1.36 for predicting none. All 18 were calculated to wet fully, though 13 were measured at over 90°, perhaps on oxidised faces. Each value is then twice the metal's surface energy, whatever the substrate. With one disputed pair, Cu on TiB₂, the method is no better than predicting no change. The height is unchecked. Those pairs are all on TiB₂, ZrB₂ and HfB₂, so the other borides are unchecked, as are films of Sb, Bi and compounds.", "properties": {"work of adhesion": {"bar": "missed, with an error in a change of 1.21 J/m² where at most 0.45 was allowed, and 55% of signs right where 80% were needed", "least_change_taken_as_resolved": "1.3 J/m²"}}}, "caution": "Some of these results are doubtful; see the notes after them.", "work_of_adhesion_J_per_m2": 1.03, "work_to_part_J_per_m2": 1.9, "work_to_part_before_sides_relax_J_per_m2": 2.2, "work_to_part_by_PET_MAD_J_per_m2": 1.43, "given_back_as_sides_relax_J_per_m2": {"film": 0.2, "ceramic": 0.11}, "contact_angle_degrees": 0, "metal_surface_energy_J_per_m2": 0.52, "ceramic_surface_energy_mean_of_both_faces_J_per_m2": 2.72, "first_layer_above_highest_ceramic_atom_angstrom": 2.21, "first_layer_to_nearest_ceramic_atom": {"In–B": {"least_angstrom": 2.52, "mean_angstrom": 2.69, "film_atoms": 10, "film_atoms_near_the_least": 10, "near_means_within_angstrom": 0.35}, "In–Mo": {"least_angstrom": 2.88, "mean_angstrom": 2.95, "film_atoms": 10, "film_atoms_near_the_least": 10, "near_means_within_angstrom": 0.35}}, "in_the_top_angstrom_of_a_cell_of_the_bare_face": "4 B and 2 Mo", "area_angstrom2": 93.5, "film_principal_strains": [0.0155, -0.0303], "angle_as_laid_between_film_shortest_in_plane_bond_and_face_shortest_repeat_degrees": 47.9, "k_mesh": [3, 2, 1], "crystals": ["MoB₂ is indexed in R-3m, with a = 3.010 Å, c = 20.848 Å, as DFT relaxed it. It started from the Materials Project's entry mp-2331, which PET-MAD relaxed first."], "structure_relaxed_by_PET_MAD": {"cell_angstrom": [[-8.332, 0.0, 0.0], [-3.984, -11.226, 0.0], [0.0, 0.0, 29.461]], "elements": ["B", "B", "B", "B", "Mo", "Mo", "Mo", "Mo", "B", "B", "B", "B", "B", "B", "B", "B", "Mo", "Mo", "Mo", "Mo", "B", "B", "B", "B", "B", "B", "B", "B", "Mo", "Mo", "Mo", "Mo", "B", "B", "B", "B", "B", "B", "B", "B", "Mo", "Mo", "Mo", "Mo", "B", "B", "B", "B", "B", "B", "B", "B", "Mo", "Mo", "Mo", "Mo", "B", "B", "B", "B", "B", "B", "B", "B", "Mo", "Mo", "Mo", "Mo", "B", "B", "B", "B", "B", "B", "B", "B", "Mo", "Mo", "Mo", "Mo", "B", "B", "B", "B", "B", "B", "B", "B", "Mo", "Mo", "Mo", "Mo", "B", "B", "B", "B", "In", "In", "In", "In", "In", "In", "In", "In", "In", "In", "In", "In", "In", "In", "In", "In", "In", "In", "In", "In", "In", "In", "In", "In", "In", "In", "In", "In", "In", "In", "In", "In", "In", "In", "In", "In", "In", "In", "In", "In"], "positions_angstrom": [[-6.816, -9.094, 5.642], [-7.903, -6.287, 5.642], [-1.745, -0.674, 5.642], [-8.99, -3.481, 5.642], [-5.787, -7.082, 5.605], [-6.874, -4.276, 5.605], [-4.7, -9.889, 5.605], [-7.961, -1.469, 5.605], [-10.883, -10.67, 5.5], [-3.638, -7.864, 5.5], [-5.812, -2.251, 5.5], [-4.725, -5.057, 5.5], [-10.938, -9.078, 6.03], [-3.693, -6.271, 6.03], [-5.867, -0.658, 6.03], [-4.78, -3.465, 6.03], [-8.841, -9.879, 6.47], [-9.928, -7.073, 6.47], [-3.77, -1.46, 6.47], [-2.683, -4.266, 6.47], [-7.74, -7.838, 6.341], [-8.827, -5.031, 6.341], [-6.653, -10.644, 6.341], [-1.581, -2.225, 6.341], [-6.422, -7.328, 7.714], [-7.509, -4.522, 7.714], [-5.335, -10.135, 7.714], [-8.596, -1.716, 7.714], [-11.453, -10.891, 7.805], [-4.208, -8.085, 7.805], [-6.382, -2.472, 7.805], [-5.295, -5.278, 7.805], [-10.342, -8.847, 7.842], [-3.097, -6.041, 7.842], [-5.271, -0.428, 7.842], [-4.184, -3.234, 7.842], [-9.439, -10.111, 8.647], [-10.526, -7.305, 8.647], [-4.368, -1.692, 8.647], [-3.281, -4.498, 8.647], [-8.286, -8.051, 8.709], [-9.373, -5.244, 8.709], [-7.199, -10.857, 8.709], [-2.128, -2.438, 8.709], [-6.056, -8.801, 8.776], [-7.143, -5.994, 8.776], [-0.985, -0.382, 8.776], [-8.23, -3.188, 8.776], [-12.028, -11.115, 10.058], [-4.784, -8.307, 10.064], [-6.957, -2.699, 10.064], [-5.871, -5.504, 10.072], [-10.89, -9.058, 10.131], [-3.649, -6.254, 10.139], [-5.818, -0.641, 10.133], [-4.736, -3.449, 10.14], [-8.647, -9.808, 10.194], [-9.73, -6.998, 10.185], [-3.577, -1.386, 10.193], [-2.488, -4.19, 10.186], [-8.856, -8.275, 10.995], [-9.942, -5.465, 10.99], [-7.772, -11.08, 11.005], [-2.698, -2.659, 11.0], [-6.631, -9.025, 11.066], [-7.717, -6.218, 11.069], [-1.56, -0.603, 11.061], [-8.805, -3.409, 11.063], [-4.422, -9.784, 11.115], [-5.514, -6.976, 11.14], [-7.685, -1.362, 11.114], [-6.601, -4.173, 11.136], [-11.481, -9.293, 12.44], [-4.243, -6.485, 12.465], [-6.413, -0.87, 12.436], [-5.329, -3.68, 12.46], [-9.288, -10.054, 12.409], [-10.368, -7.24, 12.388], [-4.204, -1.633, 12.403], [-3.126, -4.439, 12.387], [-8.208, -8.021, 12.67], [-9.284, -5.213, 12.656], [-7.126, -10.828, 12.7], [-2.043, -2.413, 12.684], [-7.279, -9.274, 13.352], [-8.355, -6.464, 13.338], [-2.203, -0.86, 13.383], [-9.457, -3.671, 13.364], [-6.174, -7.259, 13.338], [-7.27, -4.409, 13.338], [-5.082, -10.041, 13.27], [-8.336, -1.636, 13.278], [-11.206, -10.8, 13.3], [-3.947, -7.996, 13.309], [-6.129, -2.368, 13.294], [-5.036, -5.18, 13.328], [-8.776, -4.818, 15.894], [-10.505, -7.226, 15.296], [-9.897, -10.279, 15.38], [-14.161, -5.576, 15.718], [-13.02, -8.626, 15.732], [-13.332, -11.676, 15.726], [-7.688, -8.197, 15.811], [-16.345, -12.594, 15.338], [-15.565, -15.481, 15.259], [-10.912, -13.599, 15.694], [-8.072, -7.192, 18.667], [-10.608, -9.879, 18.411], [-10.068, -13.067, 18.506], [-13.52, -8.517, 18.636], [-13.159, -11.839, 18.651], [-12.626, -15.068, 18.68], [-15.99, -10.701, 17.907], [-15.501, -14.125, 18.07], [-11.039, -6.407, 18.366], [-17.858, -16.308, 18.604], [-7.334, -5.377, 21.262], [-9.798, -7.622, 21.262], [-9.326, -10.99, 21.262], [-12.732, -6.5, 21.262], [-12.261, -9.868, 21.262], [-11.79, -13.235, 21.262], [-15.196, -8.745, 21.262], [-14.724, -12.113, 21.262], [-14.253, -15.481, 21.262], [-17.188, -14.358, 21.262], [-9.198, -5.933, 23.961], [-11.661, -8.178, 23.961], [-11.19, -11.546, 23.961], [-14.596, -7.056, 23.961], [-14.125, -10.424, 23.961], [-13.654, -13.791, 23.961], [-8.727, -9.301, 23.961], [-16.588, -12.669, 23.961], [-16.117, -16.036, 23.961], [-10.719, -14.914, 23.961]]}, "structure_relaxed_by_DFT": {"cell_angstrom": [[-8.332, 0.0, 0.0], [-3.984, -11.226, 0.0], [0.0, 0.0, 29.461]], "elements": ["B", "B", "B", "B", "Mo", "Mo", "Mo", "Mo", "B", "B", "B", "B", "B", "B", "B", "B", "Mo", "Mo", "Mo", "Mo", "B", "B", "B", "B", "B", "B", "B", "B", "Mo", "Mo", "Mo", "Mo", "B", "B", "B", "B", "B", "B", "B", "B", "Mo", "Mo", "Mo", "Mo", "B", "B", "B", "B", "B", "B", "B", "B", "Mo", "Mo", "Mo", "Mo", "B", "B", "B", "B", "B", "B", "B", "B", "Mo", "Mo", "Mo", "Mo", "B", "B", "B", "B", "B", "B", "B", "B", "Mo", "Mo", "Mo", "Mo", "B", "B", "B", "B", "B", "B", "B", "B", "Mo", "Mo", "Mo", "Mo", "B", "B", "B", "B", "In", "In", "In", "In", "In", "In", "In", "In", "In", "In", "In", "In", "In", "In", "In", "In", "In", "In", "In", "In", "In", "In", "In", "In", "In", "In", "In", "In", "In", "In", "In", "In", "In", "In", "In", "In", "In", "In", "In", "In"], "positions_angstrom": [[-6.816, -9.094, 5.642], [-7.903, -6.287, 5.642], [-1.745, -0.674, 5.642], [-8.99, -3.481, 5.642], [-5.787, -7.082, 5.605], [-6.874, -4.276, 5.605], [-4.7, -9.889, 5.605], [-7.961, -1.469, 5.605], [-10.883, -10.67, 5.5], [-3.638, -7.864, 5.5], [-5.812, -2.251, 5.5], [-4.725, -5.057, 5.5], [-10.938, -9.078, 6.03], [-3.693, -6.271, 6.03], [-5.867, -0.658, 6.03], [-4.78, -3.465, 6.03], [-8.841, -9.879, 6.47], [-9.928, -7.073, 6.47], [-3.77, -1.46, 6.47], [-2.683, -4.266, 6.47], [-7.74, -7.838, 6.341], [-8.827, -5.031, 6.341], [-6.653, -10.644, 6.341], [-1.581, -2.225, 6.341], [-6.422, -7.328, 7.714], [-7.509, -4.522, 7.714], [-5.335, -10.135, 7.714], [-8.596, -1.716, 7.714], [-11.453, -10.891, 7.805], [-4.208, -8.085, 7.805], [-6.382, -2.472, 7.805], [-5.295, -5.278, 7.805], [-10.342, -8.847, 7.842], [-3.097, -6.041, 7.842], [-5.271, -0.428, 7.842], [-4.184, -3.234, 7.842], [-9.439, -10.111, 8.647], [-10.526, -7.305, 8.647], [-4.368, -1.692, 8.647], [-3.281, -4.498, 8.647], [-8.286, -8.051, 8.709], [-9.373, -5.244, 8.709], [-7.199, -10.857, 8.709], [-2.128, -2.438, 8.709], [-6.056, -8.801, 8.776], [-7.143, -5.994, 8.776], [-0.985, -0.382, 8.776], [-8.23, -3.188, 8.776], [-12.052, -11.12, 10.041], [-4.806, -8.311, 10.045], [-6.98, -2.704, 10.045], [-5.891, -5.507, 10.047], [-10.895, -9.061, 10.122], [-3.655, -6.254, 10.126], [-5.823, -0.64, 10.124], [-4.741, -3.449, 10.128], [-8.664, -9.811, 10.183], [-9.748, -7.002, 10.177], [-3.592, -1.389, 10.186], [-2.505, -4.195, 10.179], [-8.86, -8.272, 10.976], [-9.944, -5.463, 10.972], [-7.773, -11.076, 10.989], [-2.699, -2.655, 10.981], [-6.65, -9.027, 11.039], [-7.73, -6.22, 11.043], [-1.572, -0.607, 11.046], [-8.82, -3.416, 11.038], [-4.424, -9.782, 11.102], [-5.515, -6.974, 11.116], [-7.688, -1.361, 11.099], [-6.602, -4.172, 11.112], [-11.491, -9.286, 12.412], [-4.249, -6.479, 12.439], [-6.418, -0.866, 12.413], [-5.331, -3.679, 12.436], [-9.289, -10.048, 12.394], [-10.359, -7.233, 12.378], [-4.201, -1.625, 12.392], [-3.116, -4.431, 12.378], [-8.205, -8.016, 12.645], [-9.28, -5.206, 12.634], [-7.117, -10.816, 12.68], [-2.03, -2.402, 12.656], [-7.257, -9.254, 13.329], [-8.344, -6.454, 13.332], [-2.187, -0.846, 13.356], [-9.438, -3.661, 13.352], [-6.17, -7.238, 13.293], [-7.254, -4.415, 13.298], [-5.072, -10.021, 13.25], [-8.319, -1.63, 13.255], [-11.222, -10.798, 13.255], [-3.971, -7.996, 13.265], [-6.163, -2.377, 13.241], [-5.058, -5.181, 13.285], [-8.718, -4.736, 15.908], [-10.476, -7.105, 15.254], [-9.928, -10.176, 15.364], [-14.111, -5.556, 15.692], [-12.938, -8.589, 15.72], [-13.316, -11.659, 15.7], [-7.647, -8.184, 15.816], [-16.325, -12.529, 15.324], [-15.547, -15.401, 15.242], [-10.816, -13.516, 15.672], [-8.1, -7.019, 18.633], [-10.599, -9.904, 18.453], [-9.987, -13.124, 18.542], [-13.733, -8.664, 18.576], [-13.081, -11.854, 18.641], [-12.551, -15.054, 18.705], [-16.008, -10.819, 17.921], [-15.41, -14.186, 18.159], [-11.133, -6.687, 18.38], [-17.774, -16.343, 18.6], [-7.342, -5.386, 21.242], [-9.805, -7.631, 21.242], [-9.334, -10.999, 21.242], [-12.74, -6.508, 21.242], [-12.269, -9.876, 21.242], [-11.798, -13.244, 21.242], [-15.203, -8.754, 21.242], [-14.732, -12.121, 21.242], [-14.261, -15.489, 21.242], [-17.195, -14.366, 21.242], [-9.206, -5.942, 23.942], [-11.669, -8.187, 23.942], [-11.198, -11.555, 23.942], [-14.604, -7.064, 23.942], [-14.133, -10.432, 23.942], [-13.661, -13.8, 23.942], [-8.735, -9.31, 23.942], [-16.596, -12.677, 23.942], [-16.125, -16.045, 23.942], [-10.727, -14.922, 23.942]]}, "work_of_adhesion_is_capped": "The calculated work to part is larger than the metal's own work of cohesion, so the work of adhesion is the latter. The work to part is the interface's, and a margin of under about 0.1 J/m² doesn't settle which would break first.", "notes_on_the_results": {"warnings": ["The first layer's atoms have moved sideways against one another by 0.7 Å in rms, so that layer has turned or rearranged under the rest of the film, and the results are for that structure. In PET-MAD this placing takes 1.43 J/m² to part, against a median of 1.41 for all 16."]}, "run_times": ["search of a film's placings with PET-MAD (136 atoms): 88 s on 16 vCPUs (Intel Xeon).", "r²SCAN+rVV10 relaxation of a slab, 5 runs (40 to 136 atoms): 50 to 397 s each on 16 vCPUs (AMD EPYC, Intel Xeon)."]}